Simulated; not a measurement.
{"formula": "Ca2Pt4GaSn3", "space_group": "P-4m2", "property": "Bader charges", "method": {"name": "r²SCAN, with Bader's analysis of the density", "program": "our DFT code", "known_error": "In our tests on over 100 crystals, our DFT code's and VASP's mean charges of an element differed by 0.01 e in the median, and by about 0.3 e at most, in perchlorates, where our DFT code's match a calculation with all the electrons."}, "notes": ["Sites are numbered by element in the order of the structure's list, and are given only where an element's atoms differ by 0.05 e or more.", "A Bader charge is not an oxidation state: in a salt it's usually smaller, and in an alloy it also counts how the atoms share the space.", "Our own script averages the atoms' charges, and gives any maximum of the density on a bond between two like atoms of a non-metal or metalloid to those atoms.", "Electrons between the atoms, as in an electride, count as an atom's unless the density has a maximum there.", "The values leave out spin–orbit coupling."], "values": {"mean_charges_e": {"Ca": 1.47, "Pt": -1.27, "Ga": 0.47, "Sn": 0.56}, "charges_of_unlike_sites_e": {"Pt1": -1.0, "Pt2": -1.0, "Pt3": -1.54}, "mean_basin_volumes_Å3": {"Ca": 14.6, "Pt": 26.8, "Ga": 16.0, "Sn": 20.6}}, "structure": {"cell": {"a": 4.426, "c": 10.936}, "sites": [["Ca", "2g", 0, 0.5, 0.2537], ["Pt", "1a", 0, 0, 0], ["Pt", "1b", 0.5, 0.5, 0], ["Pt", "2g", 0, 0.5, 0.6284], ["Ga", "1c", 0.5, 0.5, 0.5], ["Sn", "1d", 0, 0, 0.5], ["Sn", "2g", 0, 0.5, 0.8665]], "relaxed_in": "r²SCAN", "starting_structure": "a calculated one from the Alexandria database"}, "ground_state": {"method": "r²SCAN", "program": "our DFT code", "energy_above_hull_meV_per_atom": 60, "magnetic_order": "none"}, "run_times": {"this_property": ["Our DFT code, r²SCAN single point with Bader charges (10 atoms, 384 k-points): 38 s on 4 vCPUs (AMD EPYC)."]}}